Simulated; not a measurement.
{"formula": "ZnHfF6", "space_group": "Fm-3m", "property": "Seebeck coefficient against doping and temperature", "of": {"carriers": "electrons"}, "method": {"name": "Boltzmann equation at a constant relaxation time, on r²SCAN's bands with spin–orbit coupling", "program": "The DFT code and BoltzTraP2 26.3.1", "known_error": "In our only tests with gaps over 1 eV in r²SCAN, on three oxides and TiCoSb, whose gaps reach 2.2 eV, it fell short of all 14 measured coefficients, typically by a third."}, "notes": ["BoltzTraP2 interpolated the bands from 97 k-points that symmetry leaves distinct, and misses further points near the edges by about 1 meV.", "Each mass is that of one parabolic band with as many electrons and the same conductivity or Seebeck coefficient.", "While one sign of carrier conducts, the coefficient depends on how the relaxation time changes with energy, and not on its length. The second set of values has scattering in proportion to the density of states, which in doped crystals missed measurements by more, nearly always falling short, and sometimes had the wrong sign.", "The highest power factor is sought among the dopings of 10¹⁷ to 10²¹ per cm³ that give the coefficient the carriers' own sign, and leave the Fermi level within 0.5 eV of the gap.", "Doping only moves the Fermi level in the static crystal's bands, which is crude at 10²¹ per cm³. Phonon drag and polarons are left out, and whether the crystal can be so doped or so heated isn't calculated.", "The remaining notes are on the crystal's structure and ground state.", "The gap of a halide in r²SCAN is typically 25 to 35% too narrow, by our tests."], "caution": "Some of these results are doubtful; see the notes after them.", "structure": {"cell": {"a": 8.029}, "sites": [["Zn", "4a", 0, 0, 0], ["Hf", "4b", 0.5, 0.5, 0.5], ["F", "24e", 0.251, 0, 0]], "relaxed_in": "r²SCAN", "starting_structure": "a calculated one from the Open Quantum Materials Database"}, "values": {"net_doping_per_cm3": [1e+18, 1e+19, 1e+20, 1e+21], "seebeck_coefficient_microvolt_per_K": {"300 K": [-425, -232, -78, null], "600 K": [-515, -319, -141, -20], "900 K": [-570, -373, -187, -52]}, "seebeck_coefficient_with_scattering_by_density_of_states_microvolt_per_K": {"300 K": [-377, -189, -49, null], "600 K": [-466, -271, -101, 13], "900 K": [-520, -324, -143, -15]}, "conductivity_over_relaxation_time_1e18_per_ohm_m_s": {"300 K": [0.047, 0.47, 4.6, null], "600 K": [0.046, 0.46, 4.5, 30], "900 K": [0.043, 0.43, 4.2, 24]}, "fermi_level_above_the_conduction_band_bottom_eV": {"300 K": [-0.06, 0.0, 0.13, null], "600 K": [-0.18, -0.06, 0.11, 0.49], "900 K": [-0.32, -0.14, 0.07, 0.41]}, "conductivity_mass_in_electron_masses": {"300 K": [0.6, 0.6, 0.62, null], "600 K": [0.61, 0.61, 0.63, 0.93], "900 K": [0.65, 0.65, 0.68, 1.1]}, "seebeck_mass_in_electron_masses": {"300 K": [0.59, 0.59, 0.58, null], "600 K": [0.59, 0.59, 0.6, 0.33], "900 K": [0.6, 0.6, 0.61, 0.58]}, "highest_power_factor_over_relaxation_time_1e10_W_per_m_K2_s": {"300 K": 3.2, "600 K": 8.9, "900 K": 15}, "doping_at_that_power_factor_per_cm3": {"300 K": 4e+19, "600 K": 1e+20, "900 K": 2e+20}, "seebeck_coefficient_at_that_power_factor_microvolt_per_K": {"300 K": -138, "600 K": -122, "900 K": -144}, "gap_of_these_bands_eV": 6.83}, "ground_state": {"method": "r²SCAN", "program": "dft", "energy_above_hull_meV_per_atom": 14, "magnetic_order": "none"}, "notes_on_the_results": {"notes": ["The bands have a gap of 6.83 eV, against a gap of 6.89 eV without spin–orbit coupling.", "Within 0.3 eV of their bottom, the conduction bands have minima at Γ (one valley).", "A null Seebeck coefficient at one doping is where the Fermi level would lie over 0.5 eV beyond the gap, which wasn't calculated."]}, "run_times": {"this_property": ["r²SCAN+SOC single point with band energies, 2 runs (8 atoms, 4×4×4 k-mesh): 4 s (bands at 7 k-points) and 12 s (bands at 20 k-points) on 4 vCPUs (AMD EPYC).", "r²SCAN+SOC single point with band energies (8 atoms, 4×4×4 k-mesh, bands at 110 k-points): 13 s on 16 vCPUs (AMD EPYC).", "BoltzTraP2, band interpolation and Boltzmann transport (8 atoms, 9 bands, 97 irreducible k-points): 6 s on 4 vCPUs (Intel Xeon).", "BoltzTraP2, band interpolation and search for valleys (8 atoms, 9 bands, 97 irreducible k-points): 2 s on 4 vCPUs (Intel Xeon).", "Together these used 5.1 vCPU-minutes."]}}